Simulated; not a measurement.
{"formula": "Sr2InTaO6", "space_group": "P2_1/c", "property": "band gap under pressure", "method": {"name": "r²SCAN, from cells of slightly less and more volume with the shape and atoms relaxed, at 0 K", "program": "dft", "known_error": "In our tests of r²SCAN on nine mostly stiff crystals without moments, the gap's dE/d ln V was on average 1.0 eV from the measured one and its dE/dP 7 meV per GPa, though a soft crystal's error per GPa can be many times that."}, "notes": ["The slopes leave out spin–orbit coupling, which can change them.", "The remaining notes are on the crystal's structure and ground state.", "In a wide-gap oxide of Ti, V, Nb, Ta, Mo or W, the gap in r²SCAN is typically 0 to 15% below the measured edge of absorption, by our tests."], "caution": "Some of these results are doubtful; see the notes after them.", "values": {"gap_slope_with_pressure_meV_per_GPa": 44.1, "gap_slope_with_log_volume_eV": -7.12, "least_direct_gap_slope_with_log_volume_eV": null, "hydrostatic_bulk_modulus_GPa": 162}, "structure": {"cell": {"a": 5.735, "b": 5.766, "c": 9.933, "beta": 125.19}, "sites": [["Sr", "4e", 0.2555, 0.0292, 0.7496], ["In", "2a", 0, 0, 0], ["Ta", "2d", 0.5, 0, 0.5], ["O", "4e", 0.1913, 0.0158, 0.2606], ["O", "4e", 0.2623, 0.7064, 0.0352], ["O", "4e", 0.3327, 0.2264, 0.0375]], "relaxed_in": "r²SCAN", "starting_structure": "a measured one from the Crystallography Open Database"}, "ground_state": {"method": "r²SCAN", "program": "dft", "energy_above_hull_meV_per_atom": 0, "band_gap_eV": 4.79, "band_gap_with_spin_orbit_eV": 4.76, "magnetic_order": "none"}, "notes_on_the_results": {"notes": ["With 2% less and more volume (steps of 0.02 in ln V), and the shape and atoms relaxed, the pressure changes by +3.37 and −3.09 GPa, which is a bulk modulus of 162 GPa. Each 1% of volume changes a by 0.31%, b by 0.35% and c by 0.32%, and the angles too.", "The r²SCAN gap changes by +137 meV when squeezed and by −148 meV when stretched, so dE/d ln V is −7.12 eV and dE/dP is 44.1 meV per GPa.", "The least direct gap changes by +145 meV when squeezed and by −164 meV when stretched. Those make no single slope. The squeezed side alone gives a dE/d ln V of −7.24 eV and the stretched side −8.21, and neither counts as a result."]}, "run_times": {"this_property": ["r²SCAN relaxation in a fixed cell, 9 runs (20 atoms, 150 k-points): from 11 s (1 step) to 30 s (4 steps) on 16 vCPUs (AMD EPYC), summing to 3.1 min.", "r²SCAN single point with band energies, 3 runs (20 atoms, 36 k-points, bands at 60 k-points): 10 to 13 s each on 16 vCPUs (AMD EPYC), summing to 34 s.", "Together these used 58 vCPU-minutes."]}}